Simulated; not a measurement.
{"formula": "Cs4SnGe3Cl12", "space_group": "Im-3m", "property": "Bader charges", "method": {"name": "r²SCAN+rVV10, with Bader's analysis of the density", "program": "our DFT code", "known_error": "In our tests on over 100 crystals, our DFT code's and VASP's mean charges of an element differed by 0.01 e in the median, and by about 0.3 e at most, in perchlorates, where our DFT code's match a calculation with all the electrons."}, "notes": ["A Bader charge is not an oxidation state: in a salt it's usually smaller, and in an alloy it also counts how the atoms share the space.", "Our own script averages the atoms' charges, and gives any maximum of the density on a bond between two like atoms of a non-metal or metalloid to those atoms.", "The values leave out spin–orbit coupling.", "The remaining notes are on the crystal's structure and ground state.", "With spin–orbit coupling a gap in r²SCAN+rVV10 is usually too narrow, so it needn't be nearer the real one than the gap without."], "caution": "The crystal's structure or ground state is in some doubt; see the notes after the results.", "structure": {"cell": {"a": 10.613}, "sites": [["Cs", "8c", 0.25, 0.25, 0.25], ["Sn", "2a", 0, 0, 0], ["Ge", "6b", 0, 0.5, 0.5], ["Cl", "12d", 0.25, 0, 0.5], ["Cl", "12e", 0.2571, 0, 0]], "relaxed_in": "r²SCAN+rVV10", "starting_structure": "a calculated one from the Alexandria database"}, "values": {"mean_charges_e": {"Cs": 0.89, "Sn": 1.35, "Ge": 1.17, "Cl": -0.7}, "mean_basin_volumes_Å3": {"Cs": 38.3, "Sn": 19.8, "Ge": 15.7, "Cl": 31.4}}, "ground_state": {"method": "r²SCAN+rVV10", "program": "our DFT code", "energy_above_hull_meV_per_atom": 41, "magnetic_order": "none"}, "notes_on_the_results": {"notes": ["The remaining notes are on the crystal's structure and ground state.", "At its size, the gap in r²SCAN+rVV10 is typically 20 to 40% too narrow, by our tests, and can be under half the real one."]}, "run_times": {"this_property": ["Our DFT code, r²SCAN+rVV10 single point with Bader charges (20 atoms, 4×4×4 k-mesh): 58 s on 4 vCPUs (Intel Xeon)."]}}